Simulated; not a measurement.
{"material": "amorphous Ba₀.₆Al₀.₄O₀.₇₃N₀.₃₁ on GaN", "family": "amorphous insulators on GaN and silicon carbide", "design": {"channel": "GaN", "host": "Ba", "guest": "Al", "share": 0.4, "nitrogen": 0.3}, "what": "one periodic stack of amorphous Ba₀.₆Al₀.₄O₀.₇₃N₀.₃₁ and GaN(0001), with two interfaces", "formula": "Al22Ba33Ga120H18N140O45", "method": "Quenched from the melt with the learned potential PET-MAD, and partly relaxed in r²SCAN with the channel's inner planes held. The barriers use this stack's line-up, HSE06 edges for the channel, and dielectric-dependent PBE0 edges for the vibrating glass. The channel is two mirrored halves, whose backs are capped with hydrogen and face each other across a gap.", "check_against_measurements": {"summary": "Barriers for holes were compared with 18 photoemission values from three groups, mostly of simple oxides on GaN. A change of insulator within one group's values was 0.63 eV off, against 1.03 eV for predicting no change, but among the metal oxides alone it was hardly better than predicting no change. Barriers for electrons failed the same check (1.6 eV off, no better than no change), and oxynitrides, the interface's own dipole and the other properties are unchecked.", "properties": {"barrier for holes": {"bar": "missed, with an error in a change of 0.63 eV, where 0.5 was allowed and predicting no change gives 1.03", "least_change_taken_as_resolved": "0.65 eV"}}, "failed": {"barrier for electrons": "an error in a change of 1.63 eV, against a bar of 0.50 and 1.60 for predicting no change"}}, "known_limit": "Against 12 measured cases on GaN and SiC, ten of this method's conduction edges were within about 0.8 eV, as often high as low. MgO's was about 3 eV too low, and that of an oxide of Al and Ti 1.5 eV too high. So a change in the barrier for electrons between insulators was no better than predicting none.", "caveats": ["By our own rule, a cell is partly crystallised if its cations' strongest Bragg peak is over half a perfect crystal's. Glassy ones have 0.15 to 0.4 of it, and some lie between.", "The hybrid's gaps of these glasses can miss those of real films by about 2 eV either way. Silica's is 9.9 eV against a measured 8.9 (Afanas'ev and Stesmans, 2000), and MgO's barriers on GaN are 2.3 eV for holes and 0.1 for electrons, against a measured 1.2 and 2.8 (Supardan and colleagues, 2019)."], "quench_ps": 13.8, "partly_crystallised": false, "strongest_bragg_peak_of_the_cations": 0.183, "barriers_ev": {"electrons": -0.447, "holes": 0.262}, "r2scan_gap_at_one_k_point_ev": 0.2, "largest_force_left_ev_angstrom": 0.12, "structure_from_learned_potential": {"lattice_angstrom": [[9.567, 5.524, 0.0], [-9.567, 5.524, 0.0], [0.0, 0.0, 55.062]], "sites_fractional": [["Ga", 0.9972, 0.5025, 0.5077], ["Ga", 0.1697, 0.8399, 0.5105], ["Ga", 0.9987, 0.0022, 0.5091], ["Ga", 0.1649, 0.3354, 0.5089], ["Ga", 0.3289, 0.6647, 0.5082], ["Ga", 0.3348, 0.1756, 0.5076], ["Ga", 0.507, 0.5022, 0.5122], ["Ga", 0.6617, 0.8298, 0.5133], ["Ga", 0.5001, 0.0035, 0.5086], ["Ga", 0.6692, 0.3401, 0.5092], ["Ga", 0.8395, 0.6741, 0.5112], ["Ga", 0.8325, 0.1649, 0.507], ["N", 0.1667, 0.672, 0.4978], ["N", 0.3357, 0.0056, 0.4976], ["N", 0.1653, 0.1709, 0.4973], ["N", 0.3345, 0.4992, 0.4985], ["N", 0.4974, 0.8344, 0.499], ["N", 0.5037, 0.339, 0.4975], ["N", 0.6686, 0.67, 0.4984], ["N", 0.8267, 0.9945, 0.4981], ["N", 0.6668, 0.1689, 0.4976], ["N", 0.8336, 0.505, 0.4973], ["N", 0.0061, 0.8401, 0.498], ["N", 0.999, 0.334, 0.4972], ["Ga", 0.1669, 0.6681, 0.4623], ["Ga", 0.3332, 0.0001, 0.4623], ["Ga", 0.166, 0.167, 0.4621], ["Ga", 0.3346, 0.4994, 0.4627], ["Ga", 0.5011, 0.8336, 0.4629], ["Ga", 0.5011, 0.3354, 0.4624], ["Ga", 0.667, 0.6672, 0.4634], ["Ga", 0.8315, 0.9973, 0.4626], ["Ga", 0.6664, 0.1673, 0.4621], ["Ga", 0.8329, 0.5014, 0.4623], ["Ga", 0.0004, 0.8334, 0.4628], ["Ga", 0.0004, 0.3335, 0.4618], ["N", 0.0, 0.5, 0.4508], ["N", 0.1667, 0.8333, 0.4508], ["N", 0.0, 0.0, 0.4508], ["N", 0.1667, 0.3333, 0.4508], ["N", 0.3333, 0.6667, 0.4508], ["N", 0.3333, 0.1667, 0.4508], ["N", 0.5, 0.5, 0.4508], ["N", 0.6667, 0.8333, 0.4508], ["N", 0.5, 0.0, 0.4508], ["N", 0.6667, 0.3333, 0.4508], ["N", 0.8333, 0.6667, 0.4508], ["N", 0.8333, 0.1667, 0.4508], ["Ga", 0.0, 0.5, 0.4152], ["Ga", 0.1667, 0.8333, 0.4152], ["Ga", 0.0, 0.0, 0.4152], ["Ga", 0.1667, 0.3333, 0.4152], ["Ga", 0.3333, 0.6667, 0.4152], ["Ga", 0.3333, 0.1667, 0.4152], ["Ga", 0.5, 0.5, 0.4152], ["Ga", 0.6667, 0.8333, 0.4152], ["Ga", 0.5, 0.0, 0.4152], ["Ga", 0.6667, 0.3333, 0.4152], ["Ga", 0.8333, 0.6667, 0.4152], ["Ga", 0.8333, 0.1667, 0.4152], ["N", 0.1667, 0.6667, 0.4036], ["N", 0.3333, 1.0, 0.4036], ["N", 0.1667, 0.1667, 0.4036], ["N", 0.3333, 0.5, 0.4036], ["N", 0.5, 0.8333, 0.4036], ["N", 0.5, 0.3333, 0.4036], ["N", 0.6667, 0.6667, 0.4036], ["N", 0.8333, 1.0, 0.4036], ["N", 0.6667, 0.1667, 0.4036], ["N", 0.8333, 0.5, 0.4036], ["N", 0.0, 0.8333, 0.4036], ["N", 1.0, 0.3333, 0.4036], ["Ga", 0.1667, 0.6667, 0.3681], ["Ga", 0.3333, 1.0, 0.3681], ["Ga", 0.1667, 0.1667, 0.3681], ["Ga", 0.3333, 0.5, 0.3681], ["Ga", 0.5, 0.8333, 0.3681], ["Ga", 0.5, 0.3333, 0.3681], ["Ga", 0.6667, 0.6667, 0.3681], ["Ga", 0.8333, 1.0, 0.3681], ["Ga", 0.6667, 0.1667, 0.3681], ["Ga", 0.8333, 0.5, 0.3681], ["Ga", 0.0, 0.8333, 0.3681], ["Ga", 1.0, 0.3333, 0.3681], ["N", 0.0, 0.5, 0.3564], ["N", 0.1667, 0.8333, 0.3564], ["N", 0.0, 0.0, 0.3564], ["N", 0.1667, 0.3333, 0.3564], ["N", 0.3333, 0.6667, 0.3564], ["N", 0.3333, 0.1667, 0.3564], ["N", 0.5, 0.5, 0.3564], ["N", 0.6667, 0.8333, 0.3564], ["N", 0.5, 0.0, 0.3564], ["N", 0.6667, 0.3333, 0.3564], ["N", 0.8333, 0.6667, 0.3564], ["N", 0.8333, 0.1667, 0.3564], ["Ga", 0.0, 0.5, 0.3209], ["Ga", 0.1667, 0.8333, 0.3209], ["Ga", 0.0, 0.0, 0.3209], ["Ga", 0.1667, 0.3333, 0.3209], ["Ga", 0.3333, 0.6667, 0.3209], ["Ga", 0.3333, 0.1667, 0.3209], ["Ga", 0.5, 0.5, 0.3209], ["Ga", 0.6667, 0.8333, 0.3209], ["Ga", 0.5, 0.0, 0.3209], ["Ga", 0.6667, 0.3333, 0.3209], ["Ga", 0.8333, 0.6667, 0.3209], ["Ga", 0.8333, 0.1667, 0.3209], ["N", 0.1667, 0.6667, 0.3093], ["N", 0.3333, 1.0, 0.3093], ["N", 0.1667, 0.1667, 0.3093], ["N", 0.3333, 0.5, 0.3093], ["N", 0.5, 0.8333, 0.3093], ["N", 0.5, 0.3333, 0.3093], ["N", 0.6667, 0.6667, 0.3093], ["N", 0.8333, 1.0, 0.3093], ["N", 0.6667, 0.1667, 0.3093], ["N", 0.8333, 0.5, 0.3093], ["N", 0.0, 0.8333, 0.3093], ["N", 1.0, 0.3333, 0.3093], ["H", 0.3333, 1.0, 0.2907], ["H", 0.1667, 0.1667, 0.2907], ["H", 0.3333, 0.5, 0.2907], ["H", 0.5, 0.8333, 0.2907], ["H", 0.6667, 0.6667, 0.2907], ["H", 0.6667, 0.1667, 0.2907], ["H", 0.8333, 0.5, 0.2907], ["H", 0.0, 0.8333, 0.2907], ["H", 1.0, 0.3333, 0.2907], ["Ga", 0.9982, 0.4925, 0.0005], ["Ga", 0.1502, 0.827, 0.9987], ["Ga", 0.9913, 0.9964, 0.9965], ["Ga", 0.1684, 0.3324, 0.9994], ["Ga", 0.34, 0.67, 0.9955], ["Ga", 0.3273, 0.1634, 0.0093], ["Ga", 0.5211, 0.5022, 0.9982], ["Ga", 0.6684, 0.8323, 0.9991], ["Ga", 0.4977, 0.0146, 0.998], ["Ga", 0.6661, 0.3491, 0.0006], ["Ga", 0.813, 0.6431, 0.0022], ["Ga", 0.8285, 0.1629, 0.9978], ["N", 0.1679, 0.6652, 0.0102], ["N", 0.3223, 0.9922, 0.0118], ["N", 0.159, 0.1618, 0.0121], ["N", 0.3429, 0.5017, 0.0085], ["N", 0.5001, 0.8418, 0.0091], ["N", 0.4929, 0.3286, 0.0136], ["N", 0.6628, 0.6695, 0.0139], ["N", 0.8311, 0.9999, 0.0114], ["N", 0.6661, 0.176, 0.0107], ["N", 0.8406, 0.4961, 0.0142], ["N", 0.9849, 0.8257, 0.0107], ["N", 0.0008, 0.3291, 0.0114], ["Ga", 0.1673, 0.6662, 0.046], ["Ga", 0.3325, 0.9957, 0.0478], ["Ga", 0.1619, 0.1658, 0.0479], ["Ga", 0.3358, 0.5014, 0.0454], ["Ga", 0.5001, 0.834, 0.0455], ["Ga", 0.5019, 0.3358, 0.0486], ["Ga", 0.6661, 0.6678, 0.048], ["Ga", 0.8329, 0.9997, 0.0463], ["Ga", 0.6676, 0.1681, 0.0463], ["Ga", 0.8351, 0.4998, 0.0484], ["Ga", 0.9978, 0.833, 0.0463], ["Ga", 0.9992, 0.3324, 0.0467], ["N", 0.0, 0.5, 0.0588], ["N", 0.1667, 0.8333, 0.0588], ["N", 0.0, 0.0, 0.0588], ["N", 0.1667, 0.3333, 0.0588], ["N", 0.3333, 0.6667, 0.0588], ["N", 0.3333, 0.1667, 0.0588], ["N", 0.5, 0.5, 0.0588], ["N", 0.6667, 0.8333, 0.0588], ["N", 0.5, 0.0, 0.0588], ["N", 0.6667, 0.3333, 0.0588], ["N", 0.8333, 0.6667, 0.0588], ["N", 0.8333, 0.1667, 0.0588], ["Ga", 0.0, 0.5, 0.0943], ["Ga", 0.1667, 0.8333, 0.0943], ["Ga", 0.0, 0.0, 0.0943], ["Ga", 0.1667, 0.3333, 0.0943], ["Ga", 0.3333, 0.6667, 0.0943], ["Ga", 0.3333, 0.1667, 0.0943], ["Ga", 0.5, 0.5, 0.0943], ["Ga", 0.6667, 0.8333, 0.0943], ["Ga", 0.5, 0.0, 0.0943], ["Ga", 0.6667, 0.3333, 0.0943], ["Ga", 0.8333, 0.6667, 0.0943], ["Ga", 0.8333, 0.1667, 0.0943], ["N", 0.1667, 0.6667, 0.106], ["N", 0.3333, 1.0, 0.106], ["N", 0.1667, 0.1667, 0.106], ["N", 0.3333, 0.5, 0.106], ["N", 0.5, 0.8333, 0.106], ["N", 0.5, 0.3333, 0.106], ["N", 0.6667, 0.6667, 0.106], ["N", 0.8333, 1.0, 0.106], ["N", 0.6667, 0.1667, 0.106], ["N", 0.8333, 0.5, 0.106], ["N", 0.0, 0.8333, 0.106], ["N", 1.0, 0.3333, 0.106], ["Ga", 0.1667, 0.6667, 0.1415], ["Ga", 0.3333, 1.0, 0.1415], ["Ga", 0.1667, 0.1667, 0.1415], ["Ga", 0.3333, 0.5, 0.1415], ["Ga", 0.5, 0.8333, 0.1415], ["Ga", 0.5, 0.3333, 0.1415], ["Ga", 0.6667, 0.6667, 0.1415], ["Ga", 0.8333, 1.0, 0.1415], ["Ga", 0.6667, 0.1667, 0.1415], ["Ga", 0.8333, 0.5, 0.1415], ["Ga", 0.0, 0.8333, 0.1415], ["Ga", 1.0, 0.3333, 0.1415], ["N", 0.0, 0.5, 0.1531], ["N", 0.1667, 0.8333, 0.1531], ["N", 0.0, 0.0, 0.1531], ["N", 0.1667, 0.3333, 0.1531], ["N", 0.3333, 0.6667, 0.1531], ["N", 0.3333, 0.1667, 0.1531], ["N", 0.5, 0.5, 0.1531], ["N", 0.6667, 0.8333, 0.1531], ["N", 0.5, 0.0, 0.1531], ["N", 0.6667, 0.3333, 0.1531], ["N", 0.8333, 0.6667, 0.1531], ["N", 0.8333, 0.1667, 0.1531], ["Ga", 0.0, 0.5, 0.1887], ["Ga", 0.1667, 0.8333, 0.1887], ["Ga", 0.0, 0.0, 0.1887], ["Ga", 0.1667, 0.3333, 0.1887], ["Ga", 0.3333, 0.6667, 0.1887], ["Ga", 0.3333, 0.1667, 0.1887], ["Ga", 0.5, 0.5, 0.1887], ["Ga", 0.6667, 0.8333, 0.1887], ["Ga", 0.5, 0.0, 0.1887], ["Ga", 0.6667, 0.3333, 0.1887], ["Ga", 0.8333, 0.6667, 0.1887], ["Ga", 0.8333, 0.1667, 0.1887], ["N", 0.1667, 0.6667, 0.2003], ["N", 0.3333, 1.0, 0.2003], ["N", 0.1667, 0.1667, 0.2003], ["N", 0.3333, 0.5, 0.2003], ["N", 0.5, 0.8333, 0.2003], ["N", 0.5, 0.3333, 0.2003], ["N", 0.6667, 0.6667, 0.2003], ["N", 0.8333, 1.0, 0.2003], ["N", 0.6667, 0.1667, 0.2003], ["N", 0.8333, 0.5, 0.2003], ["N", 0.0, 0.8333, 0.2003], ["N", 1.0, 0.3333, 0.2003], ["H", 0.3333, 1.0, 0.2188], ["H", 0.1667, 0.1667, 0.2188], ["H", 0.3333, 0.5, 0.2188], ["H", 0.5, 0.8333, 0.2188], ["H", 0.6667, 0.6667, 0.2188], ["H", 0.6667, 0.1667, 0.2188], ["H", 0.8333, 0.5, 0.2188], ["H", 0.0, 0.8333, 0.2188], ["H", 1.0, 0.3333, 0.2188], ["O", 0.8923, 0.3155, 0.825], ["Ba", 0.552, 0.2279, 0.6088], ["Ba", 0.2293, 0.9034, 0.6393], ["Ba", 0.3336, 0.5282, 0.727], ["Ba", 0.0217, 0.8994, 0.575], ["O", 0.508, 0.0386, 0.5443], ["O", 0.6439, 0.0009, 0.6326], ["N", 0.2711, 0.6209, 0.7714], ["Ba", 0.8676, 0.1302, 0.8837], ["O", 0.7712, 0.376, 0.6383], ["O", 0.3051, 0.6268, 0.5427], ["Al", 0.5911, 0.0465, 0.6607], ["O", 0.2936, 0.3163, 0.7526], ["Ba", 0.4956, 0.9882, 0.8623], ["Ba", 0.3236, 0.3202, 0.5758], ["Al", 0.4583, 0.6354, 0.5557], ["Al", 0.9802, 0.1699, 0.5545], ["Ba", 0.9065, 0.001, 0.6459], ["O", 0.716, 0.1931, 0.5835], ["Ba", 0.4474, 0.4009, 0.7918], ["O", 0.4972, 0.1437, 0.6535], ["N", 0.6736, 0.4961, 0.9773], ["O", 0.1542, 0.303, 0.9663], ["N", 0.8249, 0.1535, 0.964], ["N", 0.3347, 0.7431, 0.6249], ["Al", 0.7374, 0.157, 0.8179], ["O", 0.721, 0.6857, 0.5884], ["O", 0.6685, 0.7936, 0.9667], ["N", 0.6955, 0.9961, 0.8345], ["O", 0.5807, 0.1796, 0.8219], ["N", 0.515, 0.5117, 0.5465], ["Ba", 0.8175, 0.6261, 0.6428], ["N", 0.483, 0.8643, 0.6715], ["Al", 0.5242, 0.1032, 0.791], ["N", 0.546, 0.8865, 0.7441], ["N", 0.1232, 0.5239, 0.5877], ["O", 0.606, 0.7272, 0.6333], ["Ba", 0.7244, 0.7185, 0.7523], ["Ba", 0.9388, 0.4139, 0.699], ["Ba", 0.6653, 0.8618, 0.7009], ["Al", 0.6623, 0.2958, 0.6639], ["O", 0.5188, 0.3152, 0.724], ["Ba", 0.1723, 0.63, 0.8158], ["Al", 0.1117, 0.5712, 0.7531], ["Al", 0.629, 0.4708, 0.7071], ["N", 0.7118, 0.5346, 0.7887], ["Ba", 0.5701, 0.919, 0.9441], ["N", 0.441, 0.1738, 0.7716], ["O", 0.5757, 0.5969, 0.7091], ["Ba", 0.8527, 0.7617, 0.9482], ["O", 0.0223, 0.3935, 0.7418], ["O", 0.685, 0.3284, 0.5423], ["Ba", 0.0138, 0.784, 0.7063], ["Ba", 0.2348, 0.6231, 0.6683], ["O", 0.3287, 0.0442, 0.5845], ["Ba", 0.4722, 0.0345, 0.7134], ["O", 0.0008, 0.0389, 0.5416], ["Al", 0.5391, 0.8619, 0.8163], ["O", 0.337, 0.181, 0.5408], ["O", 0.4258, 0.9113, 0.7947], ["O", 0.0159, 0.2252, 0.9217], ["Ba", 0.2124, 0.8975, 0.7647], ["Al", 0.3732, 0.2175, 0.744], ["Ba", 0.8377, 0.8721, 0.8094], ["Al", 0.1386, 0.4943, 0.5559], ["Ba", 0.3812, 0.3943, 0.6581], ["O", 0.003, 0.8766, 0.626], ["N", 0.8559, 0.6932, 0.5447], ["O", 0.974, 0.1366, 0.5858], ["O", 0.404, 0.7684, 0.8375], ["O", 0.9569, 0.8066, 0.7736], ["N", 0.711, 0.1842, 0.6826], ["Ba", 0.9527, 0.3182, 0.6148], ["Ba", 0.8539, 0.5112, 0.5716], ["O", 0.0079, 0.5033, 0.5406], ["O", 0.2485, 0.062, 0.7282], ["O", 0.9907, 0.5643, 0.7752], ["N", 0.6257, 0.7987, 0.5475], ["O", 0.8608, 0.0169, 0.7603], ["Ba", 0.2553, 0.0526, 0.9496], ["Al", 0.6829, 0.1802, 0.5526], ["O", 0.9977, 0.5037, 0.9656], ["O", 0.4892, 0.0684, 0.9663], ["N", 0.0075, 0.0108, 0.9623], ["N", 0.5997, 0.8044, 0.7894], ["Al", 0.906, 0.6469, 0.7886], ["N", 0.4247, 0.6096, 0.5887], ["Ba", 0.2537, 0.4597, 0.9338], ["O", 0.2099, 0.8784, 0.5436], ["Al", 0.151, 0.6667, 0.9622], ["O", 0.1306, 0.3334, 0.545], ["O", 0.7984, 0.5442, 0.7196], ["O", 0.2168, 0.4376, 0.6319], ["Al", 0.5091, 0.8175, 0.6389], ["O", 0.5234, 0.4449, 0.6175], ["Al", 0.5661, 0.6125, 0.6068], ["Ba", 0.7336, 0.3635, 0.7559], ["Ba", 0.7093, 0.9462, 0.5871], ["O", 0.6321, 0.4255, 0.6764], ["Ba", 0.7669, 0.3096, 0.9443], ["Al", 0.4416, 0.7799, 0.7709], ["Ba", 0.0666, 0.1551, 0.7187], ["N", 0.7083, 0.1366, 0.7838], ["O", 0.8239, 0.1576, 0.5418], ["O", 0.6516, 0.0618, 0.9002], ["Al", 0.3493, 0.0448, 0.5525], ["Al", 0.6889, 0.9811, 0.7671], ["Al", 0.9877, 0.1621, 0.9529], ["Ba", 0.996, 0.2661, 0.7795], ["Al", 0.6927, 0.6707, 0.5552], ["O", 0.0474, 0.6868, 0.6681], ["Al", 0.2727, 0.5703, 0.6091], ["Ba", 0.7622, 0.4502, 0.8321], ["N", 0.1237, 0.812, 0.964], ["Ba", 0.3326, 0.8063, 0.5779], ["O", 0.9235, 0.9534, 0.6886], ["O", 0.1494, 0.6831, 0.728], ["O", 0.9647, 0.6824, 0.8193], ["O", 0.1841, 0.3806, 0.6918], ["N", 0.314, 0.6676, 0.9608]]}, "structure_after_r2scan": {"lattice_angstrom": [[9.567, 5.524, 0.0], [-9.567, 5.524, 0.0], [0.0, 0.0, 55.062]], "sites_fractional": [["Ga", 0.9972, 0.5004, 0.5088], ["Ga", 0.1703, 0.8378, 0.5106], ["Ga", 0.9989, 0.9998, 0.5091], ["Ga", 0.1648, 0.3328, 0.5093], ["Ga", 0.3285, 0.6624, 0.5091], ["Ga", 0.335, 0.1727, 0.5077], ["Ga", 0.5071, 0.5004, 0.5123], ["Ga", 0.6611, 0.8274, 0.5132], ["Ga", 0.5007, 0.0013, 0.5087], ["Ga", 0.6691, 0.3373, 0.5092], ["Ga", 0.84, 0.6716, 0.5113], ["Ga", 0.8329, 0.163, 0.5074], ["N", 0.1665, 0.6692, 0.4983], ["N", 0.3362, 0.0033, 0.4977], ["N", 0.1658, 0.1693, 0.4975], ["N", 0.3341, 0.4976, 0.4988], ["N", 0.4965, 0.8317, 0.4992], ["N", 0.5038, 0.3369, 0.4976], ["N", 0.6689, 0.6682, 0.4984], ["N", 0.8274, 0.9933, 0.4982], ["N", 0.6673, 0.1666, 0.4977], ["N", 0.8342, 0.5023, 0.4976], ["N", 0.0066, 0.8382, 0.4981], ["N", 0.9994, 0.3325, 0.4976], ["Ga", 0.1669, 0.6677, 0.4626], ["Ga", 0.3333, 0.9999, 0.4623], ["Ga", 0.1662, 0.167, 0.4622], ["Ga", 0.3344, 0.4993, 0.4629], ["Ga", 0.5006, 0.8331, 0.463], ["Ga", 0.5012, 0.3353, 0.4625], ["Ga", 0.6671, 0.667, 0.4634], ["Ga", 0.8315, 0.9973, 0.4627], ["Ga", 0.6665, 0.167, 0.4622], ["Ga", 0.8332, 0.5011, 0.4625], ["Ga", 0.0005, 0.8333, 0.4628], ["Ga", 0.0004, 0.3336, 0.4621], ["N", 0.0, 0.5, 0.4508], ["N", 0.1667, 0.8333, 0.4508], ["N", 0.0, 0.0, 0.4508], ["N", 0.1667, 0.3333, 0.4508], ["N", 0.3333, 0.6667, 0.4508], ["N", 0.3333, 0.1667, 0.4508], ["N", 0.5, 0.5, 0.4508], ["N", 0.6667, 0.8333, 0.4508], ["N", 0.5, 0.0, 0.4508], ["N", 0.6667, 0.3333, 0.4508], ["N", 0.8333, 0.6667, 0.4508], ["N", 0.8333, 0.1667, 0.4508], ["Ga", 0.0, 0.5, 0.4152], ["Ga", 0.1667, 0.8333, 0.4152], ["Ga", 0.0, 0.0, 0.4152], ["Ga", 0.1667, 0.3333, 0.4152], ["Ga", 0.3333, 0.6667, 0.4152], ["Ga", 0.3333, 0.1667, 0.4152], ["Ga", 0.5, 0.5, 0.4152], ["Ga", 0.6667, 0.8333, 0.4152], ["Ga", 0.5, 0.0, 0.4152], ["Ga", 0.6667, 0.3333, 0.4152], ["Ga", 0.8333, 0.6667, 0.4152], ["Ga", 0.8333, 0.1667, 0.4152], ["N", 0.1667, 0.6667, 0.4036], ["N", 0.3333, 1.0, 0.4036], ["N", 0.1667, 0.1667, 0.4036], ["N", 0.3333, 0.5, 0.4036], ["N", 0.5, 0.8333, 0.4036], ["N", 0.5, 0.3333, 0.4036], ["N", 0.6667, 0.6667, 0.4036], ["N", 0.8333, 1.0, 0.4036], ["N", 0.6667, 0.1667, 0.4036], ["N", 0.8333, 0.5, 0.4036], ["N", 0.0, 0.8333, 0.4036], ["N", 1.0, 0.3333, 0.4036], ["Ga", 0.1667, 0.6667, 0.3681], ["Ga", 0.3333, 1.0, 0.3681], ["Ga", 0.1667, 0.1667, 0.3681], ["Ga", 0.3333, 0.5, 0.3681], ["Ga", 0.5, 0.8333, 0.3681], ["Ga", 0.5, 0.3333, 0.3681], ["Ga", 0.6667, 0.6667, 0.3681], ["Ga", 0.8333, 1.0, 0.3681], ["Ga", 0.6667, 0.1667, 0.3681], ["Ga", 0.8333, 0.5, 0.3681], ["Ga", 0.0, 0.8333, 0.3681], ["Ga", 1.0, 0.3333, 0.3681], ["N", 0.0, 0.5, 0.3564], ["N", 0.1667, 0.8333, 0.3564], ["N", 0.0, 0.0, 0.3564], ["N", 0.1667, 0.3333, 0.3564], ["N", 0.3333, 0.6667, 0.3564], ["N", 0.3333, 0.1667, 0.3564], ["N", 0.5, 0.5, 0.3564], ["N", 0.6667, 0.8333, 0.3564], ["N", 0.5, 0.0, 0.3564], ["N", 0.6667, 0.3333, 0.3564], ["N", 0.8333, 0.6667, 0.3564], ["N", 0.8333, 0.1667, 0.3564], ["Ga", 0.0, 0.5, 0.3209], ["Ga", 0.1667, 0.8333, 0.3209], ["Ga", 0.0, 0.0, 0.3209], ["Ga", 0.1667, 0.3333, 0.3209], ["Ga", 0.3333, 0.6667, 0.3209], ["Ga", 0.3333, 0.1667, 0.3209], ["Ga", 0.5, 0.5, 0.3209], ["Ga", 0.6667, 0.8333, 0.3209], ["Ga", 0.5, 0.0, 0.3209], ["Ga", 0.6667, 0.3333, 0.3209], ["Ga", 0.8333, 0.6667, 0.3209], ["Ga", 0.8333, 0.1667, 0.3209], ["N", 0.1667, 0.6667, 0.3093], ["N", 0.3333, 1.0, 0.3093], ["N", 0.1667, 0.1667, 0.3093], ["N", 0.3333, 0.5, 0.3093], ["N", 0.5, 0.8333, 0.3093], ["N", 0.5, 0.3333, 0.3093], ["N", 0.6667, 0.6667, 0.3093], ["N", 0.8333, 1.0, 0.3093], ["N", 0.6667, 0.1667, 0.3093], ["N", 0.8333, 0.5, 0.3093], ["N", 0.0, 0.8333, 0.3093], ["N", 1.0, 0.3333, 0.3093], ["H", 0.3333, 1.0, 0.2907], ["H", 0.1667, 0.1667, 0.2907], ["H", 0.3333, 0.5, 0.2907], ["H", 0.5, 0.8333, 0.2907], ["H", 0.6667, 0.6667, 0.2907], ["H", 0.6667, 0.1667, 0.2907], ["H", 0.8333, 0.5, 0.2907], ["H", 0.0, 0.8333, 0.2907], ["H", 1.0, 0.3333, 0.2907], ["Ga", 0.9987, 0.4933, 0.0003], ["Ga", 0.1526, 0.8274, 0.9982], ["Ga", 0.9934, 0.9978, 0.9966], ["Ga", 0.1697, 0.3334, 0.0], ["Ga", 0.3419, 0.6703, 0.9957], ["Ga", 0.3283, 0.1645, 0.01], ["Ga", 0.5219, 0.5019, 0.9986], ["Ga", 0.6703, 0.8319, 0.999], ["Ga", 0.4998, 0.0141, 0.9979], ["Ga", 0.6661, 0.3492, 0.0003], ["Ga", 0.8131, 0.643, 0.0022], ["Ga", 0.8322, 0.164, 0.997], ["N", 0.1691, 0.6657, 0.0101], ["N", 0.3243, 0.9935, 0.0114], ["N", 0.16, 0.1624, 0.0124], ["N", 0.3444, 0.5023, 0.0088], ["N", 0.5025, 0.8421, 0.009], ["N", 0.4948, 0.3292, 0.0138], ["N", 0.6643, 0.6695, 0.0139], ["N", 0.8324, 0.0005, 0.0112], ["N", 0.6688, 0.1769, 0.0102], ["N", 0.8403, 0.4961, 0.014], ["N", 0.9862, 0.8252, 0.0102], ["N", 0.0019, 0.3303, 0.0113], ["Ga", 0.1673, 0.6661, 0.046], ["Ga", 0.3326, 0.9954, 0.0477], ["Ga", 0.1617, 0.1658, 0.048], ["Ga", 0.3361, 0.5016, 0.0456], ["Ga", 0.5006, 0.8341, 0.0455], ["Ga", 0.5023, 0.336, 0.0489], ["Ga", 0.6663, 0.668, 0.0481], ["Ga", 0.833, 0.0, 0.0462], ["Ga", 0.6683, 0.1685, 0.046], ["Ga", 0.8351, 0.4998, 0.0484], ["Ga", 0.9976, 0.8328, 0.0461], ["Ga", 0.999, 0.3324, 0.0466], ["N", 0.0, 0.5, 0.0588], ["N", 0.1667, 0.8333, 0.0588], ["N", 0.0, 0.0, 0.0588], ["N", 0.1667, 0.3333, 0.0588], ["N", 0.3333, 0.6667, 0.0588], ["N", 0.3333, 0.1667, 0.0588], ["N", 0.5, 0.5, 0.0588], ["N", 0.6667, 0.8333, 0.0588], ["N", 0.5, 0.0, 0.0588], ["N", 0.6667, 0.3333, 0.0588], ["N", 0.8333, 0.6667, 0.0588], ["N", 0.8333, 0.1667, 0.0588], ["Ga", 0.0, 0.5, 0.0943], ["Ga", 0.1667, 0.8333, 0.0943], ["Ga", 0.0, 0.0, 0.0943], ["Ga", 0.1667, 0.3333, 0.0943], ["Ga", 0.3333, 0.6667, 0.0943], ["Ga", 0.3333, 0.1667, 0.0943], ["Ga", 0.5, 0.5, 0.0943], ["Ga", 0.6667, 0.8333, 0.0943], ["Ga", 0.5, 0.0, 0.0943], ["Ga", 0.6667, 0.3333, 0.0943], ["Ga", 0.8333, 0.6667, 0.0943], ["Ga", 0.8333, 0.1667, 0.0943], ["N", 0.1667, 0.6667, 0.106], ["N", 0.3333, 1.0, 0.106], ["N", 0.1667, 0.1667, 0.106], ["N", 0.3333, 0.5, 0.106], ["N", 0.5, 0.8333, 0.106], ["N", 0.5, 0.3333, 0.106], ["N", 0.6667, 0.6667, 0.106], ["N", 0.8333, 1.0, 0.106], ["N", 0.6667, 0.1667, 0.106], ["N", 0.8333, 0.5, 0.106], ["N", 0.0, 0.8333, 0.106], ["N", 1.0, 0.3333, 0.106], ["Ga", 0.1667, 0.6667, 0.1415], ["Ga", 0.3333, 1.0, 0.1415], ["Ga", 0.1667, 0.1667, 0.1415], ["Ga", 0.3333, 0.5, 0.1415], ["Ga", 0.5, 0.8333, 0.1415], ["Ga", 0.5, 0.3333, 0.1415], ["Ga", 0.6667, 0.6667, 0.1415], ["Ga", 0.8333, 1.0, 0.1415], ["Ga", 0.6667, 0.1667, 0.1415], ["Ga", 0.8333, 0.5, 0.1415], ["Ga", 0.0, 0.8333, 0.1415], ["Ga", 1.0, 0.3333, 0.1415], ["N", 0.0, 0.5, 0.1531], ["N", 0.1667, 0.8333, 0.1531], ["N", 0.0, 0.0, 0.1531], ["N", 0.1667, 0.3333, 0.1531], ["N", 0.3333, 0.6667, 0.1531], ["N", 0.3333, 0.1667, 0.1531], ["N", 0.5, 0.5, 0.1531], ["N", 0.6667, 0.8333, 0.1531], ["N", 0.5, 0.0, 0.1531], ["N", 0.6667, 0.3333, 0.1531], ["N", 0.8333, 0.6667, 0.1531], ["N", 0.8333, 0.1667, 0.1531], ["Ga", 0.0, 0.5, 0.1887], ["Ga", 0.1667, 0.8333, 0.1887], ["Ga", 0.0, 0.0, 0.1887], ["Ga", 0.1667, 0.3333, 0.1887], ["Ga", 0.3333, 0.6667, 0.1887], ["Ga", 0.3333, 0.1667, 0.1887], ["Ga", 0.5, 0.5, 0.1887], ["Ga", 0.6667, 0.8333, 0.1887], ["Ga", 0.5, 0.0, 0.1887], ["Ga", 0.6667, 0.3333, 0.1887], ["Ga", 0.8333, 0.6667, 0.1887], ["Ga", 0.8333, 0.1667, 0.1887], ["N", 0.1667, 0.6667, 0.2003], ["N", 0.3333, 1.0, 0.2003], ["N", 0.1667, 0.1667, 0.2003], ["N", 0.3333, 0.5, 0.2003], ["N", 0.5, 0.8333, 0.2003], ["N", 0.5, 0.3333, 0.2003], ["N", 0.6667, 0.6667, 0.2003], ["N", 0.8333, 1.0, 0.2003], ["N", 0.6667, 0.1667, 0.2003], ["N", 0.8333, 0.5, 0.2003], ["N", 0.0, 0.8333, 0.2003], ["N", 1.0, 0.3333, 0.2003], ["H", 0.3333, 1.0, 0.2188], ["H", 0.1667, 0.1667, 0.2188], ["H", 0.3333, 0.5, 0.2188], ["H", 0.5, 0.8333, 0.2188], ["H", 0.6667, 0.6667, 0.2188], ["H", 0.6667, 0.1667, 0.2188], ["H", 0.8333, 0.5, 0.2188], ["H", 0.0, 0.8333, 0.2188], ["H", 1.0, 0.3333, 0.2188], ["O", 0.919, 0.3035, 0.8345], ["Ba", 0.5518, 0.2023, 0.6134], ["Ba", 0.2282, 0.8762, 0.6457], ["Ba", 0.3768, 0.5074, 0.7328], ["Ba", 0.0228, 0.8914, 0.5756], ["O", 0.5108, 0.0336, 0.5444], ["O", 0.6445, 0.9841, 0.6358], ["N", 0.3021, 0.6121, 0.7757], ["Ba", 0.9001, 0.1684, 0.8827], ["O", 0.7706, 0.3502, 0.6443], ["O", 0.3044, 0.6221, 0.544], ["Al", 0.5946, 0.0223, 0.6652], ["O", 0.2938, 0.286, 0.7621], ["Ba", 0.5181, 0.9906, 0.8647], ["Ba", 0.3348, 0.3152, 0.5761], ["Al", 0.4596, 0.6327, 0.5567], ["Al", 0.9794, 0.1613, 0.5551], ["Ba", 0.89, 0.9501, 0.6452], ["O", 0.7147, 0.19, 0.5843], ["Ba", 0.4783, 0.382, 0.7995], ["O", 0.4981, 0.118, 0.6585], ["N", 0.6706, 0.4944, 0.9767], ["O", 0.1632, 0.305, 0.967], ["N", 0.8357, 0.1563, 0.963], ["N", 0.3379, 0.7275, 0.6278], ["Al", 0.7724, 0.1521, 0.8224], ["O", 0.7266, 0.6908, 0.5882], ["O", 0.675, 0.7956, 0.9665], ["N", 0.7183, 0.9884, 0.8393], ["O", 0.613, 0.1762, 0.8262], ["N", 0.5166, 0.5097, 0.5467], ["Ba", 0.8248, 0.5963, 0.6471], ["N", 0.4932, 0.8373, 0.6752], ["Al", 0.5589, 0.0975, 0.7955], ["N", 0.5666, 0.8792, 0.7489], ["N", 0.126, 0.5117, 0.5894], ["O", 0.6104, 0.7099, 0.6348], ["Ba", 0.7541, 0.7174, 0.76], ["Ba", 0.9432, 0.384, 0.702], ["Ba", 0.7064, 0.8826, 0.7068], ["Al", 0.6602, 0.2687, 0.67], ["O", 0.5323, 0.3502, 0.7341], ["Ba", 0.2, 0.6048, 0.8203], ["Al", 0.1491, 0.5861, 0.7575], ["Al", 0.6535, 0.4689, 0.7126], ["N", 0.7436, 0.5286, 0.7979], ["Ba", 0.584, 0.9258, 0.944], ["N", 0.474, 0.1696, 0.7771], ["O", 0.6394, 0.621, 0.7145], ["Ba", 0.8645, 0.7639, 0.949], ["O", 0.0537, 0.4119, 0.7451], ["O", 0.6857, 0.3233, 0.5423], ["Ba", 0.0141, 0.7554, 0.7105], ["Ba", 0.2483, 0.5971, 0.6718], ["O", 0.338, 0.044, 0.5847], ["Ba", 0.4385, 0.9587, 0.7185], ["O", 0.0019, 0.0329, 0.5418], ["Al", 0.565, 0.856, 0.8203], ["O", 0.3381, 0.1738, 0.5409], ["O", 0.457, 0.9072, 0.7998], ["O", 0.0457, 0.2294, 0.9214], ["Ba", 0.2272, 0.9004, 0.7732], ["Al", 0.3957, 0.2121, 0.7509], ["Ba", 0.8377, 0.8365, 0.8224], ["Al", 0.1378, 0.4856, 0.5571], ["Ba", 0.402, 0.3901, 0.6586], ["O", 0.0085, 0.8391, 0.6268], ["N", 0.8557, 0.6869, 0.5447], ["O", 0.9671, 0.1217, 0.5863], ["O", 0.4329, 0.7517, 0.8412], ["O", 0.9761, 0.8161, 0.7875], ["N", 0.7148, 0.1573, 0.6873], ["Ba", 0.9556, 0.3021, 0.6162], ["Ba", 0.8454, 0.5029, 0.5726], ["O", 0.0091, 0.4992, 0.5418], ["O", 0.2784, 0.0601, 0.7339], ["O", 0.0316, 0.5923, 0.7796], ["N", 0.6262, 0.7955, 0.5474], ["O", 0.878, 0.0146, 0.7552], ["Ba", 0.2651, 0.0609, 0.9513], ["Al", 0.6832, 0.1759, 0.5532], ["O", 0.9988, 0.5068, 0.9656], ["O", 0.4969, 0.0664, 0.9658], ["N", 0.0153, 0.0134, 0.9624], ["N", 0.6335, 0.804, 0.7934], ["Al", 0.9367, 0.647, 0.798], ["N", 0.431, 0.6045, 0.5899], ["Ba", 0.2919, 0.4647, 0.9367], ["O", 0.2122, 0.8735, 0.5439], ["Al", 0.1559, 0.6659, 0.9619], ["O", 0.1296, 0.3261, 0.5456], ["O", 0.8221, 0.51, 0.7224], ["O", 0.226, 0.422, 0.633], ["Al", 0.5132, 0.7993, 0.6417], ["O", 0.5442, 0.4377, 0.6166], ["Al", 0.5758, 0.6053, 0.6072], ["Ba", 0.768, 0.3648, 0.7623], ["Ba", 0.6988, 0.9377, 0.5872], ["O", 0.6303, 0.3999, 0.6825], ["Ba", 0.7694, 0.3089, 0.9438], ["Al", 0.4688, 0.7748, 0.7756], ["Ba", 0.1053, 0.1373, 0.7171], ["N", 0.7443, 0.1317, 0.7885], ["O", 0.8243, 0.1532, 0.5424], ["O", 0.6807, 0.1111, 0.8998], ["Al", 0.3531, 0.0394, 0.5528], ["Al", 0.7188, 0.9788, 0.7698], ["Al", 0.0017, 0.1676, 0.9524], ["Ba", 0.046, 0.2505, 0.7771], ["Al", 0.6949, 0.6702, 0.5551], ["O", 0.0544, 0.6565, 0.6736], ["Al", 0.2783, 0.5581, 0.6109], ["Ba", 0.7911, 0.4374, 0.8408], ["N", 0.132, 0.8139, 0.9632], ["Ba", 0.3129, 0.7914, 0.5808], ["O", 0.9552, 0.94, 0.6882], ["O", 0.1955, 0.7236, 0.736], ["O", 0.9982, 0.6617, 0.8283], ["O", 0.2334, 0.3754, 0.6953], ["N", 0.3195, 0.6675, 0.9607]]}, "definitions": "The barrier for holes is the channel's valence edge less the insulator's, and that for electrons is the insulator's conduction edge less the channel's. By our own rule, the glass's valence edge passes over one filled level for every 20 anions, which in oxides usually puts it 0.2 to 0.7 eV under the highest, and with nitrogen can put it further. Its conduction edge passes over up to as many empty levels that are spread over fewer than ten atoms.", "run_times": ["r²SCAN and HSE06 on the channel's crystal (4 atoms): 11 s on 16 vCPUs (Intel Xeon).", "melt, quench and vibrations of the glass with PET-MAD, 6 runs (102 atoms): 1,482 to 1,594 s each on 4 vCPUs (AMD EPYC).", "r²SCAN relaxation of the glass in the DFT code, 6 runs (102 atoms): 341 to 949 s each on 16 vCPUs (Intel Xeon).", "levels of the glass in the DFT code, once with HSE06 and twice with dielectric-dependent PBE0, 6 runs (102 atoms): 366 to 526 s each on 16 vCPUs (Intel Xeon).", "melt and quench of the insulator on the channel with PET-MAD, 10 runs (288 atoms): 949 to 1,962 s each on 16 vCPUs (AMD EPYC, Intel Xeon).", "r²SCAN relaxation of the stack in the DFT code, 10 runs (378 atoms): 636 to 1,596 s each on 16 vCPUs (Intel Xeon)."]}